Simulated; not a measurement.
{"formula": "Mg23Al30", "space_group": "R-3", "property": "surface energy and work function", "of": {"face": "(1 0 -1 1)", "terminations": ["Al, with Mg at 0.09 Å beneath it as cut", "Mg, with Mg at 0.20 Å and Mg2Al at 0.68 Å beneath it as cut"]}, "method": {"name": "r²SCAN on a slab", "program": "dft", "known_error": "In our r²SCAN tests, work functions were 0.2 eV too low on average and up to 0.7 (37 faces of 16 crystals), and five elements' mean surface energies within 21% of measurement; compounds' are untested."}, "notes": ["The surface stress is rough: in our test on one face of a metal, it went from 0.8 to 1.9 N/m with the mesh and the thickness.", "The slab's two sides differ, so its energy and stress are their means, and any pair of numbers is in the order of the terminations.", "The slab is bare and stoichiometric. A learned potential (PET-OMat) chose its cut and starting positions, from which r²SCAN relaxed it, with its middle held. A reconstruction may have been missed, and no other thickness was tried."], "structure": {"cell": {"a": 12.675, "c": 21.542}, "sites": [["Mg", "3a", 0, 0, 0], ["Mg", "6c", 0, 0, 0.1639], ["Mg", "6c", 0, 0, 0.4231], ["Mg", "18f", 0.0294, 0.2609, 0.8183], ["Mg", "18f", 0.0438, 0.2628, 0.3753], ["Mg", "18f", 0.0647, 0.5078, 0.6268], ["Al", "18f", 0.0171, 0.1324, 0.7014], ["Al", "18f", 0.0328, 0.2199, 0.2287], ["Al", "18f", 0.0364, 0.2655, 0.6041], ["Al", "18f", 0.0722, 0.221, 0.0961], ["Al", "18f", 0.0889, 0.8519, 0.5016]], "relaxed_in": "r²SCAN", "starting_structure": "a calculated one from the Materials Project", "slab": {"atoms": 106, "thickness_A": 19.6, "surface_cell": {"a": 10.25, "b": 10.25, "gamma": 103.6}}}, "values": {"mean_surface_energy_J_per_m2": 0.76, "work_function_eV": [3.91, 3.52], "mean_tensile_surface_stress_averaged_over_directions_N_per_m": 1.0, "outer_atoms_move_out_from_slab_middle_A": [{"Al": -0.02}, {"Mg": -0.17}]}, "ground_state": {"method": "r²SCAN", "program": "dft", "energy_above_hull_meV_per_atom": 1, "magnetic_order": "none"}, "notes_on_the_results": {"notes": ["The cut breaks 25.5 Mg–Al (2.81 to 3.23 Å), 14.7 Mg–Mg (3.08 to 3.53 Å) and 4.9 Al–Al (2.70 to 2.90 Å) bonds per nm², for the two new faces together.", "Another cut of this face gives 0.74 J/m², as the mean of its two sides."]}, "run_times": {"this_property": ["The learned potential PET-OMat, first guess at the structure, which DFT may not use (53 atoms): 11 s on 4 vCPUs (AMD EPYC).", "The learned potential PET-OMat, screening and relaxations of candidate slabs, 4 runs: from 72 s to 4.7 min (both of those: at most 112 atoms, 1 face) on 16 vCPUs, summing to 12 min.", "r²SCAN relaxation in a fixed cell, 6 runs (106 atoms, cell with vacuum): from 59 s (9 k-points, 4 steps) to 2.6 min (16 k-points, 4 steps) on 16 vCPUs (AMD EPYC), summing to 11 min.", "r²SCAN single point, 9 runs: from 34 s (53 atoms, 250 k-points) to 4.0 min (106 atoms, 36 k-points, cell with vacuum) on 16 vCPUs (AMD EPYC), summing to 21 min.", "Together these used 12 vCPU-hours.", "These runs were for 6 cuts of its faces together."]}}